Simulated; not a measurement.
{"film": "amorphous In–Hf oxide (In:Hf = 5:1)", "defect": "one added H", "series": "Added H atoms in amorphous In–Hf oxide (In:Hf = 5:1), from site to site", "method": "Plane-wave PAW DFT in our DFT code, at the one k-point (¼, ¼, ¼) and at the film's own fixed lattice. r²SCAN found the structures, with the middle of a smooth cutoff at 330 eV in the searches and then at 540 eV. HSE06, DD-PBE0 and HISS are single points at those structures, at 510 eV. DD-PBE0 has 1/ε∞ = 0.243 of exact exchange, by the film's calculated ε∞, and HISS is a double range-separated hybrid. An even number of electrons was relaxed without spin, and then tested for a lower magnetic state in r²SCAN, but in the hybrids only at saddles with a narrow gap. \"HSE06, relaxed\" is no single point, but has each structure converged again in HSE06. At each charge DFT relaxed starting structures about the site, and for a full shell that stayed there a learned potential proposed more. The lowest form at the site was taken, which needn't be the lowest in the cell. Where hops were searched, it then settled, step by step, into any lower minimum that it reaches with its electrons kept, either over less than 0.2 eV or, if that minimum is no hop away, by a way no higher than its lowest hop. Values are for the settled form unless they say otherwise. H was searched throughout one sphere, of radius 3.5 Å about an O, so its forms lie at different places. At +1 it's a hydroxyl. At −1 it was searched as H⁻ on metal, and separately as a hydroxyl beside two electrons that metals trap within 4.2 Å of the H, and a level takes the lower of those in each method unless it says otherwise. That second search mostly began by drawing two metals together as the O between them made way, or by making room for a lone pair on any Sn, Sb or Ge. It had no learned potential, hops or settling, so how fast its form arises is unknown, and charge 0 wasn't started from it. A hop moves an O or H by over 1.5 Å to another site, or changes what an H is bonded to. It keeps any trapped electrons at every minimum and saddle on its way, and in r²SCAN has a barrier back of at least 0.15 eV. Its barrier is r²SCAN's highest saddle over the start, with no zero-point energy or correction for images. Where it has several, those within 0.1 eV of that one were tested too, and some lower ones, as where its prefactor is large. Its rate adds the waiting time over any of them that lengthens the wait by a quarter or more in some method. An untested one may still be the slowest. A rate is along that one way, and counts no time in any minimum but the start. A hop's end may fall further. A single hop may be undone, so these aren't the activation energies of diffusion. Climbing-image nudged elastic bands (NEBs) ran towards the likeliest neighbouring minima. A saddle was sought at each hump, and any that converged was relaxed down both sides, until saddles, or NEBs with no hump, joined the two ends, or a few rounds had run. The lowest hops found are given, with each sort of end in turn. Rates are from harmonic transition-state theory with quantum modes and no thermal expansion, times Skodje and Truhlar's tunnelling factor for a parabolic barrier. A prefactor is one saddle's rate divided by exp(−barrier/kT), so it includes the zero-point energy, which the barrier leaves out. Every method's rate has r²SCAN's prefactor, in which any other mode within 15 cm⁻¹ of zero counts as 15. The modes are the whole cell's, at the lower cutoff. Structures and charges are r²SCAN's. A metal counts as bonded to O and to H within 2.65 and 2.45 Å for In and 2.75 and 2.45 Å for Hf. A bond to O is broken or made if it passes that by 0.15 Å on both sides. Coordinates are in Å from the O, the vacant site, the H or the middle of two H.", "film's_making": "The film is modelled by 6 cubic and periodic cells of 155 atoms, with no surface and no hydrogen of their own. They're fully oxidised (In at +3, Hf at +4), so no cation dopes them, and they have no carriers. A learned potential cooled each from a melt, at 30 K/ps from 1,900 to 700 K, at no pressure. Its cations began mixed at random, and cells so small can't show whether they would separate. 5 more of this film's cells were dropped for beginning to crystallise. r²SCAN relaxed the cells to zero pressure, though a cube keeps a shear stress, mostly of 1 to 2 GPa, and aged them: it put a vacancy (neutral, and +2) or a proton at each O, or a hydride beside each metal atom, relaxed, undid that and relaxed again, and kept forms that were over 0.04 eV lower with no O–O or metal–metal bond. A wider search can still find lower ones. A sputtered or ALD film isn't made so, and its structure may differ.", "known_errors": "A random sample of defects was repeated, across some tens of amorphous oxides of In or Sn with various other cations. At the same structures, 55 r²SCAN barriers differed in VASP by 0.04 eV (root mean square; 5% of their mean). Against the RPA at the same structures, 227 barriers differed by 14% of their mean in r²SCAN, 8% in HSE06, 7% in DD-PBE0 and 18% in HISS (root mean squares). On average r²SCAN's were 7% lower, and HISS's 7% higher. The following tests are of the same methods in amorphous In–Ga–Zn oxides, and not in this film. At 34 sites r²SCAN's search was repeated with twice the effort and another seed. Of their 50 lowest barriers, 37 stayed within 0.05 eV. The rest moved by a median of 24%, and three several-fold, mostly as the defect began in another form. At the full cutoff and with opposite finite differences, 12 hops' r²SCAN prefactors moved by 0.08 of a decade (root mean square; 20%), but the harmonic approximation itself wasn't tested. Converged again in cells eight times as large, in r²SCAN at the lower cutoff, 61 barriers moved by 0.10 eV (root mean square; 12% of their mean), and most where the defect rearranges the film widely. Nine more had saddles whose filled level lay over r²SCAN's conduction edge or within 0.3 eV of it, and at least four of those ionised. Even with their electrons kept at the defect, the nine fell by 25% on average (17% in HSE06 at those structures), and two by over 75%. ", "lab_check": "Nothing that this method gives for defects in this film has been checked against measurements. Against six measured amorphous oxides with Sn or Mg, HSE06's gaps were on average 31% too narrow, and HISS's and DD-PBE0's 12 and 15% off (root mean squares). What follows is of the same method in oxides of In, Ga and Zn alone. We found no measurement of single hops in a film, or of H⁻'s, so only H⁺'s long-range diffusion was tested. For H⁺ in crystalline In₂O₃, HSE06's diffusivity at 450 °C was 6 times the measured one, within our bar of 30 times, but its activation energy was 44% (0.21 eV) too high, which misses our bar of 25%. In amorphous InGaZnO₄, HSE06's diffusivity (a geometric mean of eight cells) was off from four measured ones by a factor of 12 (from the logarithms' root mean square), within the bar of 30, being about 12 times too low at 100 °C and 19 times too high at 400. Its activation energy was 54% (0.44 eV) over the slope through those four, which misses the bar of 25%, and the other methods' were 46 to 68% over. The search was widened after the first comparison, in which HSE06 had a factor of 14 and 61%. The four are from one study, by way of a later paper's figure, of films rich in H whose ratio we took to be 1:1:1, and don't lie on one line: deuterium's slope up to 200 °C is 0.89 eV, and H's from 300 °C is 1.29. In crystalline ZnO, where we set no bar as measured slopes disagree, HSE06's diffusivity at 300 °C was about 85 times two measured ones, which traps may lower. Models of films' anneals and transistors' drift that were built on like calculations have missed their tests against measurements.", "cell": {"atoms": "In50 Hf10 O95", "side_Å": 12.62, "film's_density_g/cm³": 7.47}, "site": "cell 2, site 123, an O that was chosen at random, apart from its cell's others", "charges": [{"charge": "+1", "start": {"hydrogen_is": "a hydroxyl", "hydrogen": [{"nearest_O_Å": 1.014, "next_O_Å": 1.52, "between_those_O_Å": 2.53, "nearest_O's_metals": "In at 2.10 Å (6 O), In at 2.24 Å (6 O), In at 2.36 Å (6 O)", "Bader_charge_e": 0.6}]}, "search": "34 relaxations at neighbouring places, 48 NEBs and 50 saddles", "hops": [{"hop": "the proton moves to another O", "saddles_on_the_way": 2, "at_the_highest": "H turns on its O", "H_moves_Å": [1.82], "film's_change": {"furthest_move": "In by 0.65 Å", "move_over_0.5_Å": "1 In", "bonds_broken": "1 In–O", "bonds_made": "1 Hf–O"}, "saddle": {"its_unstable_mode_moves_most": "H", "hydrogen": [{"nearest_O_Å": 0.974, "next_O_Å": 1.95, "between_those_O_Å": 2.72, "nearest_O's_metals": "In at 2.11 Å (5 O), In at 2.32 Å (6 O), In at 2.36 Å (6 O)", "Bader_charge_e": 0.58}], "atoms_within_3.5_Å_of_the_moving_H_xyz": "H 0.00 0.00 0.00; O 0.70 -0.36 -0.58; O -1.45 1.27 -0.26; In -0.78 -0.85 -2.00; O -0.52 -1.91 1.31; O 1.16 1.27 1.72; In 2.47 1.03 0.01; Hf 0.77 -0.88 2.44; In -0.84 1.92 1.76; O 2.46 -1.08 1.32; O 1.49 2.21 -1.45; O -0.42 1.08 -2.88; In 2.35 -2.04 -0.57; O -1.09 -0.06 3.02; Hf -0.63 2.76 -1.58; O -2.15 -2.25 -1.31; O 0.71 -3.29 -0.86; O 2.98 -0.40 -1.79", "imaginary_wavenumber_cm⁻¹": 188}, "end": {"hydrogen_is": "a hydroxyl", "hydrogen": [{"nearest_O_Å": 0.984, "next_O_Å": 1.77, "between_those_O_Å": 2.71, "nearest_O's_metals": "In at 2.22 Å (6 O), Hf at 2.28 Å (7 O), In at 2.33 Å (6 O)", "Bader_charge_e": 0.59}]}, "end_over_the_start_eV": {"r²SCAN": 0.11, "HSE06": 0.09, "DD-PBE0": 0.08, "HISS": 0.05, "HSE06, relaxed": 0.07}, "barrier_eV": {"HSE06": 0.27, "DD-PBE0": 0.27, "HISS": 0.24, "HSE06, relaxed": 0.27}, "barrier's_range_across_methods": {"eV": 0.04, "percent_of_their_mean": 13}, "zero-point_change_eV": -0.01, "rates": {"100 °C": {"prefactor_THz": 4.2, "log10_of_the_rate_per_second": {"r²SCAN": 8.9, "HSE06": 9.0, "DD-PBE0": 9.0, "HISS": 9.4, "HSE06, relaxed": 9.0}, "range_in_decades": 0.5, "H's_rate_over_D's": 1.1}, "250 °C": {"prefactor_THz": 4.7, "log10_of_the_rate_per_second": {"r²SCAN": 10.0, "HSE06": 10.1, "DD-PBE0": 10.1, "HISS": 10.3, "HSE06, relaxed": 10.1}, "range_in_decades": 0.3, "H's_rate_over_D's": 1.0}, "400 °C": {"prefactor_THz": 5.1, "log10_of_the_rate_per_second": {"r²SCAN": 10.6, "HSE06": 10.7, "DD-PBE0": 10.7, "HISS": 10.9, "HSE06, relaxed": 10.7}, "range_in_decades": 0.3, "H's_rate_over_D's": 1.1}}}, {"hop": "the proton moves to another O", "saddles_on_the_way": 2, "at_the_highest": "H turns on its O", "H_moves_Å": [2.78], "film's_change": {"furthest_move": "O by 0.80 Å", "move_over_0.5_Å": "4 O and 2 In", "bonds_broken": "3 In–O and 1 Hf–O", "bonds_made": "3 In–O and 2 Hf–O"}, "saddle": {"its_unstable_mode_moves_most": "H", "hydrogen": [{"nearest_O_Å": 0.969, "next_O_Å": 1.83, "between_those_O_Å": 2.63, "nearest_O's_metals": "In at 2.13 Å (5 O), Hf at 2.14 Å (7 O)", "Bader_charge_e": 0.58}], "atoms_within_3.5_Å_of_the_moving_H_xyz": "H 0.00 0.00 0.00; O -0.50 0.77 0.30; O 0.74 -0.62 -1.55; In -1.26 -1.39 -1.20; O -0.14 -2.25 0.54; Hf 1.00 2.04 1.16; O 1.41 0.20 2.16; O 0.92 2.28 -1.09; In 1.87 -1.67 0.99; O -2.55 -0.92 0.43; In -2.36 1.08 1.29; In 2.39 0.72 -1.60; In -0.94 2.10 -2.00; O -2.16 0.51 -2.42; O -1.01 2.65 1.79; O 2.86 1.73 0.37", "imaginary_wavenumber_cm⁻¹": 417}, "end": {"hydrogen_is": "a hydroxyl", "hydrogen": [{"nearest_O_Å": 0.979, "next_O_Å": 1.79, "between_those_O_Å": 2.66, "nearest_O's_metals": "Hf at 2.14 Å (7 O), In at 2.17 Å (5 O), In at 2.48 Å (7 O)", "Bader_charge_e": 0.6}]}, "end_over_the_start_eV": {"r²SCAN": 0.08, "HSE06": 0.03, "DD-PBE0": 0.03, "HISS": 0.03, "HSE06, relaxed": 0.01}, "barrier_eV": {"HSE06": 0.44, "DD-PBE0": 0.44, "HISS": 0.41, "HSE06, relaxed": 0.42}, "barrier's_range_across_methods": {"eV": 0.09, "percent_of_their_mean": 19}, "zero-point_change_eV": 0.0, "other_saddles_that_slow_it": [{"over_r²SCAN's_highest_eV": {"r²SCAN": 0.0, "HSE06": 0.04, "DD-PBE0": 0.04, "HISS": 0.11}, "imaginary_wavenumber_cm⁻¹": 100, "zero-point_change_eV": 0.0, "prefactor_THz": {"100 °C": 2.3, "250 °C": 2.6, "400 °C": 2.8}}], "rates": {"100 °C": {"prefactor_THz": 15.0, "log10_of_the_rate_per_second": {"r²SCAN": 5.7, "HSE06": 6.0, "DD-PBE0": 6.0, "HISS": 5.3, "HSE06, relaxed": 6.2}, "range_in_decades": 0.9, "H's_rate_over_D's": 1.0}, "250 °C": {"prefactor_THz": 18.0, "log10_of_the_rate_per_second": {"r²SCAN": 7.6, "HSE06": 7.8, "DD-PBE0": 7.9, "HISS": 7.4, "HSE06, relaxed": 8.0}, "range_in_decades": 0.6, "H's_rate_over_D's": 1.0}, "400 °C": {"prefactor_THz": 20.0, "log10_of_the_rate_per_second": {"r²SCAN": 8.7, "HSE06": 8.9, "DD-PBE0": 8.9, "HISS": 8.5, "HSE06, relaxed": 9.0}, "range_in_decades": 0.5, "H's_rate_over_D's": 1.0}}, "notes": ["Its rates, and H's over D's (in r²SCAN), count the other saddle given too, while the barrier and the prefactor beside them are those of r²SCAN's highest alone. A height over it is from single points at both saddles, as the search left them, with spin tested only at a narrow gap. Relaxed HSE06 takes HSE06's."]}, {"hop": "the proton moves to another O", "saddles_on_the_way": 3, "at_the_highest": "H turns on its O", "H_moves_Å": [2.53], "film's_change": {"furthest_move": "In by 1.47 Å", "move_over_0.5_Å": "4 In, 7 O and 1 Hf", "bonds_broken": "10 In–O", "bonds_made": "7 In–O and 3 Hf–O"}, "saddle": {"its_unstable_mode_moves_most": "H", "hydrogen": [{"nearest_O_Å": 0.964, "next_O_Å": 2.08, "between_those_O_Å": 2.72, "nearest_O's_metals": "In at 2.10 Å (6 O), In at 2.16 Å (6 O)", "Bader_charge_e": 0.56}], "atoms_within_3.5_Å_of_the_moving_H_xyz": "H 0.00 0.00 0.00; O 0.42 -0.23 -0.84; O -0.87 -1.44 1.23; O -1.77 1.48 -0.37; In -1.38 -0.34 -1.91; O 0.78 1.64 1.70; Hf 0.46 -0.53 2.45; In 2.05 -1.62 -0.55; O 2.15 -0.81 1.43; In -1.25 2.19 1.70; O 1.15 2.42 -1.49; In 2.24 2.30 0.36; O 0.73 -3.21 -0.17; O -1.47 0.27 3.04; O -0.80 1.42 -3.00; O -2.60 -1.90 -1.25", "imaginary_wavenumber_cm⁻¹": 346}, "end": {"hydrogen_is": "a hydroxyl", "hydrogen": [{"nearest_O_Å": 1.042, "next_O_Å": 1.5, "between_those_O_Å": 2.53, "nearest_O's_metals": "Hf at 2.25 Å (7 O), In at 2.27 Å (6 O), In at 2.38 Å (5 O)", "Bader_charge_e": 0.63}]}, "end_over_the_start_eV": {"r²SCAN": 0.43, "HSE06": 0.38, "DD-PBE0": 0.38, "HISS": 0.4, "HSE06, relaxed": 0.35}, "barrier's_range_across_methods": {"eV": 0.11, "percent_of_their_mean": 21}, "zero-point_change_eV": 0.0, "other_saddles_that_slow_it": [{"over_r²SCAN's_highest_eV": {"r²SCAN": -0.25, "HSE06": -0.27, "DD-PBE0": -0.28, "HISS": -0.26}, "imaginary_wavenumber_cm⁻¹": 41, "zero-point_change_eV": 0.03, "prefactor_THz": {"100 °C": 2.5, "250 °C": 3.5, "400 °C": 4.1}}], "rates": {"100 °C": {"prefactor_THz": 420.0, "log10_of_the_rate_per_second": {"r²SCAN": 6.4, "HSE06": 7.2, "DD-PBE0": 7.2, "HISS": 7.9}, "range_in_decades": 1.5, "H's_rate_over_D's": 1.2}, "250 °C": {"prefactor_THz": 540.0, "log10_of_the_rate_per_second": {"r²SCAN": 8.7, "HSE06": 9.3, "DD-PBE0": 9.3, "HISS": 9.8}, "range_in_decades": 1.1, "H's_rate_over_D's": 1.0}, "400 °C": {"prefactor_THz": 630.0, "log10_of_the_rate_per_second": {"r²SCAN": 9.8, "HSE06": 10.3, "DD-PBE0": 10.3, "HISS": 10.7}, "range_in_decades": 0.9, "H's_rate_over_D's": 1.0}}, "notes": ["At the saddle, relaxing in HSE06 led to another structure, with a move of 0.6 Å, so that has no value.", "Its rates, and H's over D's (in r²SCAN), count the other saddle given too, while the barrier and the prefactor beside them are those of r²SCAN's highest alone. A height over it is from single points at both saddles, as the search left them, with spin tested only at a narrow gap."]}], "notes": ["It also shifts to and from a neighbouring place, over less than 0.2 eV and with too low a barrier back to count as a hop."]}, {"charge": "−1", "start": {"hydrogen_is": "H on metal", "hydrogen": [{"nearest_O_Å": 2.431, "its_metals": "In at 1.74 Å (5 O), In at 2.05 Å (5 O)", "Bader_charge_e": -0.4}]}, "search": "40 relaxations at neighbouring places, 17 NEBs and 23 saddles", "ionising": "It can give electrons to the conduction band, as it becomes a hydroxyl. In r²SCAN the lowest such way found has its top 0.74 eV over the start. That is only an upper bound, and has no rate, since the band lies well over its true edge at this k-point.", "hops": [{"hop": "H moves among the metals", "saddles_on_the_way": 1, "H_moves_Å": [2.51], "film's_change": {"furthest_move": "O by 1.07 Å", "move_over_0.5_Å": "3 O", "bonds_broken": "3 In–O and 1 Hf–O", "bonds_made": "1 In–O"}, "saddle": {"its_unstable_mode_moves_most": "H", "hydrogen": [{"nearest_O_Å": 2.074, "its_metals": "In at 1.70 Å (5 O)", "Bader_charge_e": -0.28}], "atoms_within_3.5_Å_of_the_moving_H_xyz": "H 0.00 0.00 0.00; In -0.25 0.77 1.50; O 1.46 0.03 -1.47; O -1.88 -1.22 0.93; In -1.92 -1.38 -1.15; O 0.51 2.59 -0.59; O -1.57 0.54 -2.13; O 1.78 1.02 2.19; In 0.21 -0.10 -3.18; In -1.38 2.47 -1.50; In 2.46 1.90 -1.04; O 0.05 -0.46 3.29; In -0.46 -2.37 2.35; O -0.61 2.76 2.00; O 1.86 -2.10 2.06", "imaginary_wavenumber_cm⁻¹": 52}, "end": {"hydrogen_is": "H on metal", "hydrogen": [{"nearest_O_Å": 2.44, "its_metals": "In at 1.94 Å (5 O), In at 1.96 Å (5 O)", "Bader_charge_e": -0.43}]}, "end_over_the_start_eV": {"r²SCAN": -0.22, "HSE06": -0.34, "DD-PBE0": -0.33, "HISS": -0.48, "HSE06, relaxed": -0.34}, "barrier's_range_across_methods": {"eV": 0.13, "percent_of_their_mean": 58}, "zero-point_change_eV": -0.01, "rates": {"100 °C": {"prefactor_THz": 28.0, "log10_of_the_rate_per_second": {"r²SCAN": 9.4, "HSE06": 10.4, "DD-PBE0": 10.3, "HISS": 11.2}, "range_in_decades": 1.8, "H's_rate_over_D's": 1.2}, "250 °C": {"prefactor_THz": 28.0, "log10_of_the_rate_per_second": {"r²SCAN": 10.6, "HSE06": 11.3, "DD-PBE0": 11.2, "HISS": 11.9}, "range_in_decades": 1.3, "H's_rate_over_D's": 1.1}, "400 °C": {"prefactor_THz": 28.0, "log10_of_the_rate_per_second": {"r²SCAN": 11.2, "HSE06": 11.8, "DD-PBE0": 11.7, "HISS": 12.2}, "range_in_decades": 1.0, "H's_rate_over_D's": 1.1}}, "notes": ["At the saddle, relaxing in HSE06 led to another structure, with a move of 0.7 Å, so that has no value."]}, {"hop": "H moves among the metals", "saddles_on_the_way": 1, "H_moves_Å": [3.29], "film's_change": {"furthest_move": "O by 1.28 Å", "move_over_0.5_Å": "16 O and 6 In", "bonds_broken": "12 In–O and 2 Hf–O", "bonds_made": "12 In–O"}, "saddle": {"its_unstable_mode_moves_most": "H", "hydrogen": [{"nearest_O_Å": 2.133, "its_metals": "In at 1.88 Å (5 O), In at 2.13 Å (6 O)", "Bader_charge_e": -0.44}], "atoms_within_3.5_Å_of_the_moving_H_xyz": "H 0.00 0.00 0.00; In -1.52 1.10 -0.14; In 1.43 1.29 -0.92; O -0.60 -2.03 -0.23; O 0.22 2.03 0.89; O 1.36 -0.58 -1.79; Hf -0.51 -1.59 1.80; O -2.10 -0.33 1.48; O -0.76 1.60 -2.17; O 1.65 -1.93 1.29; O 0.51 -0.40 3.18; In 1.30 -2.98 -0.57; In -0.08 0.01 -3.40; In 2.84 -0.33 1.85; In 0.14 1.71 3.00; O 3.31 1.07 0.15; O -3.35 0.49 -0.86", "imaginary_wavenumber_cm⁻¹": 137}, "end": {"hydrogen_is": "H on metal", "hydrogen": [{"nearest_O_Å": 2.345, "its_metals": "In at 1.87 Å (5 O), In at 1.95 Å (5 O), In at 2.28 Å (4 O)", "Bader_charge_e": -0.46}]}, "end_over_the_start_eV": {"r²SCAN": -0.33, "HSE06": -0.4, "DD-PBE0": -0.39, "HISS": -0.48, "HSE06, relaxed": -0.38}, "barrier_eV": {"HSE06": 1.08, "DD-PBE0": 1.08, "HISS": 1.18, "HSE06, relaxed": 1.07}, "barrier's_range_across_methods": {"eV": 0.11, "percent_of_their_mean": 10}, "zero-point_change_eV": -0.02, "rates": {"100 °C": {"prefactor_THz": 10.0, "log10_of_the_rate_per_second": {"r²SCAN": -2.0, "HSE06": -1.5, "DD-PBE0": -1.6, "HISS": -2.9, "HSE06, relaxed": -1.4}, "range_in_decades": 1.5, "H's_rate_over_D's": 1.3}, "250 °C": {"prefactor_THz": 8.7, "log10_of_the_rate_per_second": {"r²SCAN": 2.3, "HSE06": 2.6, "DD-PBE0": 2.5, "HISS": 1.6, "HSE06, relaxed": 2.6}, "range_in_decades": 1.0, "H's_rate_over_D's": 1.2}, "400 °C": {"prefactor_THz": 8.0, "log10_of_the_rate_per_second": {"r²SCAN": 4.6, "HSE06": 4.8, "DD-PBE0": 4.8, "HISS": 4.1, "HSE06, relaxed": 4.9}, "range_in_decades": 0.8, "H's_rate_over_D's": 1.2}}}]}], "note_on_the_runs": "A run of rough relaxations has up to four, with the time of all and the steps of the longest.", "run_times": ["rough r²SCAN relaxations of a search, in our DFT code, 21 runs (156 atoms): 177 to 1,594 s each on 4 vCPUs (AMD EPYC, Intel Xeon).", "rough r²SCAN bands, with their saddles and descents, in our DFT code, 65 runs (156 atoms): 185 to 11,468 s each on 4 vCPUs (AMD EPYC, AMD EPYC 9755, Intel Xeon).", "r²SCAN saddle search and single point, in our DFT code, 6 runs (156 atoms): 253 to 832 s each on 8 vCPUs (AMD EPYC, Intel Xeon).", "single points in HSE06, DD-PBE0, HISS, with the search for lower states, in our DFT code, 10 runs (156 atoms): 43 to 106 s each on one H100.", "HSE06 saddle search and single point, in our DFT code, 5 runs (156 atoms): 32 to 79 s each on one H100.", "r²SCAN relaxation and single point, in our DFT code, 5 runs (156 atoms): 213 to 351 s each on 8 vCPUs (AMD EPYC, AMD EPYC 9755).", "HSE06 relaxation and single point, in our DFT code, 5 runs (156 atoms): 28 to 35 s each on one H100.", "the whole cell's rough r²SCAN force constants, by finite differences, in our DFT code, 11 runs (156 atoms): 173 to 265 s each on one H100.", "single points in r²SCAN, HSE06, DD-PBE0, HISS, with the search for lower states, in our DFT code, 7 runs (156 atoms): 50 to 66 s each on one H100."]}